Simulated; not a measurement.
{"formula": "YCo3O6", "space_group": "C2/m", "property": "Raman spectrum", "method": {"name": "harmonic modes at Γ, from force constants and Born charges by perturbation theory in r²SCAN+U, and Raman tensors by perturbation theory in r²SCAN, with Placzek's formula for a powder's areas at 532 nm and 300 K, off resonance", "program": "The DFT code, with our own scripts for the modes, their symmetries and their areas", "known_error": "In our tests on 40 insulators, half of 110 measured Raman lines were met within 1.4%, and nine in ten within 7%; the line of largest area was the one that is measured strongest in 8 of 10 crystals (whose spectra we took from memory), and no efficiency was set against a measured one."}, "notes": ["Strongest means of largest area. Widths aren't calculated, and a narrow line may stand taller.", "Only a few kinds of bond are examined in naming a mode's motion, so it may also stretch others.", "The remaining notes are on the crystal's structure and ground state.", "In a compound of low-spin Fe, Co or Ni without moments, the gap in r²SCAN+U can be too wide as well as too narrow."], "caution": "Some of these results are doubtful; see the notes after them.", "values": {"lines_allowed_by_symmetry": 12, "strongest_line_cm-1": 530, "strongest_line_percent_of_area": 23, "strongest_line_efficiency_1e-9_per_cm_per_sr": 210, "total_efficiency_1e-9_per_cm_per_sr": 890, "lines": [{"frequency_cm-1": 293, "symmetry": "Bg", "area_percent_of_strongest": 2, "kinetic_energy_and_motion": "Co 79%, O 21%"}, {"frequency_cm-1": 392, "symmetry": "Bg", "area_percent_of_strongest": "<1", "kinetic_energy_and_motion": "Co 79%, O 21%"}, {"frequency_cm-1": 399, "symmetry": "Ag", "area_percent_of_strongest": 1, "kinetic_energy_and_motion": "Co 89%"}, {"frequency_cm-1": 491, "symmetry": "Bg", "area_percent_of_strongest": 37, "kinetic_energy_and_motion": "O 82%, Co 18%; stretches Co–O"}, {"frequency_cm-1": 496, "symmetry": "Bg", "area_percent_of_strongest": 20, "kinetic_energy_and_motion": "O 93%; stretches Co–O"}, {"frequency_cm-1": 496, "symmetry": "Ag", "area_percent_of_strongest": 27, "kinetic_energy_and_motion": "O 94%; stretches Co–O"}, {"frequency_cm-1": 530, "symmetry": "Ag", "area_percent_of_strongest": 100, "kinetic_energy_and_motion": "O 99%; stretches Co–O"}, {"frequency_cm-1": 543, "symmetry": "Bg", "area_percent_of_strongest": 18, "kinetic_energy_and_motion": "O 86%; stretches Co–O"}, {"frequency_cm-1": 555, "symmetry": "Bg", "area_percent_of_strongest": 76, "kinetic_energy_and_motion": "O 96%; stretches Co–O"}, {"frequency_cm-1": 570, "symmetry": "Ag", "area_percent_of_strongest": 100, "kinetic_energy_and_motion": "O 96%; stretches Co–O"}, {"frequency_cm-1": 624, "symmetry": "Ag", "area_percent_of_strongest": 36, "kinetic_energy_and_motion": "O 100%; stretches Co–O"}, {"frequency_cm-1": 666, "symmetry": "Ag", "area_percent_of_strongest": 14, "kinetic_energy_and_motion": "O 99%"}], "optical_modes_by_where_symmetry_allows_them": {"Raman": "6Ag + 6Bg", "infrared": "6Au + 9Bu"}, "mean_electronic_permittivity": 5.3}, "structure": {"cell": {"a": 4.877, "b": 8.441, "c": 5.483, "beta": 107.16}, "sites": [["Y", "2a", 0, 0, 0], ["Co", "2d", 0, 0.5, 0.5], ["Co", "4h", 0, 0.1685, 0.5], ["O", "4i", 0.2269, 0, 0.6914], ["O", "8j", 0.2325, 0.335, 0.6935]], "relaxed_in": "r²SCAN+U (U = 2.3 eV on Co)", "starting_structure": "a guess, made by putting other elements into another crystal's structure, and relaxing or resizing it with learned potentials"}, "ground_state": {"method": "r²SCAN+U", "program": "dft", "energy_above_hull_meV_per_atom": 20, "magnetic_order": "none"}, "notes_on_the_results": {"notes": ["The line at 570 cm⁻¹ is 100% as strong as the strongest, so a small error could make them change places.", "In the vibration at 530 cm⁻¹, with the largest move of an atom taken as 0.1 Å, the first-order changes of length include −0.08 to +0.08 Å for Co–O (1.91 to 1.92 Å long) and −0.09 to +0.04 Å for Y–O (2.27 to 2.28 Å long).", "For the three strongest lines, the sites with at least 15% of the kinetic energy are: O2 (70%) and O1 (29%) in the Ag line at 530 cm⁻¹; O2 (58%) and O1 (38%) in the Ag line at 570 cm⁻¹; O2 (86%) in the Bg line at 555 cm⁻¹. An element's sites are numbered in the structure's order.", "With a least direct gap of only 1.91 eV in r²SCAN, the Raman strengths are rough, and in our test a gap of 1.2 eV gave ZnO the wrong strongest line. They grow fast as a gap narrows, so any error in the gap shows in them, and a laser of 2.33 eV that is near the real gap, or above it, gives other strengths, by resonance.", "A separate calculation of its harmonic spectrum, by frozen waves, found no imaginary mode at its own wavevectors."]}, "run_times": {"this_property": ["r²SCAN+U DFPT Γ-point phonons, permittivity and Born charges with their ground state (10 atoms, 180 k-points, further k-points of its own for the field's response): 21 s on 16 vCPUs (AMD EPYC).", "r²SCAN DFPT Raman tensors and χ⁽²⁾ with their ground state (10 atoms, 5×5×5 k-mesh, further k-points of its own for the field's response): 37 s on 16 vCPUs (AMD EPYC).", "r²SCAN single point, 2 runs (10 atoms): 8 s (100 k-points) and 13 s (360 k-points) on 4 vCPUs (AMD EPYC).", "r²SCAN single point with band energies, 2 runs (10 atoms, 360 k-points): 4 s (bands at 89 k-points) and 5 s (bands at 154 k-points) on 16 vCPUs (AMD EPYC).", "r²SCAN single point with band energies (10 atoms, 360 k-points, bands at 65 k-points): 8 s on 4 vCPUs (AMD EPYC).", "Together these used 20 vCPU-minutes."]}}